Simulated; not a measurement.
{"formula": "Ba2IrO4", "space_group": "I4/mmm", "property": "core-level shift in X-ray photoemission", "of": {"line": "Ba 3d", "reference": "barium, in space group 229"}, "method": {"name": "r²SCAN without spin–orbit coupling, with a core electron lifted to the Fermi level on one atom in a supercell of 56 atoms, and the valence electrons relaxed (ΔSCF). Our own script subtracts the reference crystal's result", "program": "VASP 6.6.1", "known_error": "Our only tests on magnets were ten lines of Fe, Co, Ni, NiO, Co₃Sn₂S₂, CuBi₂O₄ and VN (to which r²SCAN gives moments), of which divalent Cu's lay 1.5 eV below the measured one, and the others from 0.7 below to 0.4 above, while in ionic oxides without moments most lines were about 1 eV too high."}, "notes": ["A positive shift is a higher binding energy than the reference's. The initial-state part is from the level's depth in the ground state, and the screening part is positive where the hole is screened less well than in the reference. Satellites, vibrations and surfaces are left out.", "The level's depth is from the crystal's own cell, and the screening part from two runs of the supercell with the same settings, with the hole and without. There the hole's atom is a species of its own, and the others may have softer PAW files.", "The reference was calculated at its measured structure.", "The remaining notes are on the crystal's structure and ground state.", "Without a U, r²SCAN can turn an insulating oxide or halide with moments into a metal.", "The magnetic orders were compared without spin–orbit coupling, which is strong on Ir, and can change which is lowest.", "r²SCAN can give a metal moments that are too large, or that the real one lacks, and can choose the wrong order."], "caution": "Some of these results are doubtful; see the notes after them.", "structure": {"cell": {"a": 4.011, "c": 13.372}, "sites": [["Ba", "4e", 0, 0, 0.3546], ["Ir", "2a", 0, 0, 0], ["O", "4c", 0, 0.5, 0], ["O", "4e", 0, 0, 0.1544]], "relaxed_in": "r²SCAN", "starting_structure": "a calculated one from the Materials Project"}, "values": {"binding_energy_from_the_fermi_level_eV": 778.85, "binding_energy_shift_eV": -1.65, "initial_state_part_eV": -2.9, "screening_part_eV": 1.25, "counted_from": "the Fermi level", "reference_counted_from": "the Fermi level"}, "ground_state": {"method": "r²SCAN", "program": "our DFT code", "energy_above_hull_meV_per_atom": 14, "magnetic_order": "ferromagnetic", "kind_of_order_is_decided_in_this_method": false}, "notes_on_the_results": {"notes": ["The spins were started in the crystal's ferromagnetic order. The reference, barium, is calculated with no moments allowed, so any shift includes what the moments themselves do.", "A magnetic oxide or halide that has no gap here may be a false metal, whose orbitals can rearrange throughout the supercell once the hole lowers the symmetry, and so make the hole too cheap. A cell of 28 atoms gives the same cost within 0.1 eV, which shows no sign of such a rearrangement. It doesn't tell whether the real crystal has a gap.", "The remaining notes are on the crystal's structure and ground state.", "The magnetic order is undecided, since the lowest states are too close to rank with confidence.", "Spin–orbit coupling takes the ground state's largest spin moment from 0.41 to 0.21 μB."]}, "run_times": {"this_property": ["VASP, r²SCAN ground state with its core levels, 2 runs: 29 s (1 atom, 15×15×15 k-mesh) and 1.8 min (7 atoms, 800 k-points, spin-polarised) on 16 vCPUs.", "VASP, r²SCAN ΔSCF core-level binding energy from a ground state and a core-hole run, 3 runs: from 5.8 min (27 atoms, 3×3×3 k-mesh) to 17 min (56 atoms, 32 k-points, spin-polarised) on 16 vCPUs, summing to 32 min.", "Together these used 9.2 vCPU-hours.", "Its runs, timed or not, include those on its reference."]}}